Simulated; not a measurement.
{"formula": "Li4RhSiO6", "space_group": "C2", "property": "magnetic ordering temperature, exchange couplings and magnons", "method": {"name": "r²SCAN fit to collinear orders' energies, with a classical Monte Carlo", "program": "The DFT code and UppASD 6.0.2", "known_error": "On insulators in our tests, it came within a quarter of the measured ordering temperature for 8 of 17, and was mostly too high."}, "notes": ["These values belong to the calculated collinear order, which may well not be the real one, and another order would have others.", "The couplings are from the energies of collinear orders, with the relaxed crystal held. 10 runs were made, in cells of up to 24 atoms. The k-meshes have 216 to 224 points.", "The Curie–Weiss temperature is much rougher than an ordering temperature, and can have the wrong sign where couplings compete.", "A coupling's neighbours are the number of such pairs that an atom of its first site has, on average.", "With the same couplings, quantum spins S would have mean-field and Curie–Weiss temperatures (S + 1)/S times as large as these classical ones.", "The remaining notes are on the crystal's structure and ground state.", "r²SCAN can choose the wrong magnetic order, or give one to a crystal that really has none."], "caution": "Some of these results are doubtful; see the notes after them.", "structure": {"cell": {"a": 4.986, "b": 8.512, "c": 4.993, "beta": 110.18}, "sites": [["Li", "2a", 0, 0, 0], ["Li", "2a", 0, 0.3207, 0], ["Li", "2a", 0, 0.6649, 0], ["Li", "2b", 0, 0.1678, 0.5], ["Rh", "2b", 0, 0.8346, 0.5], ["Si", "2b", 0, 0.496, 0.5], ["O", "4c", 0.2166, 0.6492, 0.7206], ["O", "4c", 0.2235, 0.4898, 0.2819], ["O", "4c", 0.2299, 0.3504, 0.7239]], "relaxed_in": "r²SCAN", "starting_structure": "a calculated one from the Open Quantum Materials Database"}, "values": {"curie_temperature_K": 18, "mean_field_temperature_K": 31, "curie_weiss_temperature_K": 31, "model_keeps_the_order": true, "magnon_bandwidth_meV": 30, "spin_wave_stiffness_meV_Å2": 35, "exchange_stiffness_pJ_per_m": 0.14, "mean_spins_with_what_they_induce_μB": {"Rh": 1.0}, "chief_couplings": [{"pair": "Rh–Rh", "distance_Å": 4.93, "neighbours": 4, "J_meV": 1.84}, {"pair": "Rh–Rh", "distance_Å": 4.99, "neighbours": 2, "J_meV": 0.17}, {"pair": "Rh–Rh", "distance_Å": 4.99, "neighbours": 2, "J_meV": 0.16}, {"pair": "Rh–Rh", "distance_Å": 5.71, "neighbours": 2, "J_meV": -0.06}, {"pair": "Rh–Rh", "distance_Å": 6.38, "neighbours": 4, "J_meV": 0.02}]}, "ground_state": {"method": "r²SCAN", "program": "dft", "energy_above_hull_meV_per_atom": 47, "magnetic_order": "ferromagnetic", "kind_of_order_is_decided_in_this_method": false}, "notes_on_the_results": {"notes": ["They are fitted to E = −Σ J e·e over pairs of unit vectors, so a positive J favours parallel spins. There are 5 couplings, out to 6.4 Å, which take in those of longer bonds. They have as many terms as there are energies, so nothing tests the fit. In this method it is a metal, whose couplings can reach much further than these cells show, so the fit is rougher than an insulator's.", "All of one atom's couplings add up to: Rh +7.98 meV.", "In the model this order is stable against every small turn, so no spiral, canting or other order lies lower.", "Moments this small change their size as they turn, which the model leaves out, so the temperatures may be wrong by a factor of two or more.", "The magnons are from linear spin-wave theory without anisotropy. Their stiffness is the geometric mean of three principal values that run from 5.6 to 130 meV Å². The higher magnons would be broadened by the electrons' spin flips. The model holds these small moments at a fixed size, so its magnons may be far off.", "The remaining notes are on the crystal's structure and ground state.", "The magnetic order is undecided, since the lowest states are too close to rank with confidence.", "The gap depends on the order: in r²SCAN and on the same k-points, another state, with opposed spins and no net moment, has a gap of 0.27 eV.", "Without a U, the gap in r²SCAN of a compound with moments on an open d shell can be several times too narrow.", "The ground state leaves out spin–orbit coupling, which is strong on Rh, and can change or remove the moments, and with them the order and any gap."]}, "run_times": {"this_property": ["r²SCAN single point, 10 runs (24 atoms, spin-polarised): from 10 s (216 k-points) to 50 s (224 k-points) on 16 vCPUs, summing to 3.0 min.", "UppASD, classical Heisenberg Monte Carlo temperature scan with the model's ground state and spin waves (1 spin and 7 couplings per cell, supercells of some thousands of spins): 24 s on 16 vCPUs (AMD EPYC).", "Together these used 54 vCPU-minutes."]}}